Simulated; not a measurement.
{"formula": "LiZnP", "space_group": "F-43m", "property": "the band gap in LAK, TASK, mTASK or HLE17, semilocal stand-ins for a hybrid", "method": {"name": "a meta-GGA made for gaps, starting from the crystal as relaxed in r²SCAN", "program": "VASP 6.6.1", "settings": {"functional": "TASK"}, "run_in": "TASK", "in_general": "Each meta-GGA is self-consistent on the ground state's structure and magnetic order, without spin–orbit coupling. In our tests against measured gaps, mean errors for s–p semiconductors and wide-gap insulators were: TASK +0.1 and −0.5 eV, mTASK +0.4 and +0.5, LAK −0.2 and −2.4, HLE17 −0.3 and −1.7, and r²SCAN −0.6 and −2.5. All were low for oxides with empty d shells, and TASK averaged −0.7 in oxides and fluorides. VASP gives the levels, and our own scripts find the band edges. Any check in GPAW calls Libxc through a wrapper of our own for LAK and HLE17, and makes some of its PAW files afresh."}, "values": {"band_gap_in_TASK_in_eV": 2.15, "excess_of_the_least_direct_gap_over_the_band_gap_in_TASK_in_eV": 0.85}, "structure": {"cell": {"a": 5.705}, "sites": [["Li", "4a", 0, 0, 0], ["Zn", "4b", 0.5, 0.5, 0.5], ["P", "4c", 0.25, 0.25, 0.25]], "relaxed_in": "r²SCAN", "starting_structure": "a measured one from the Crystallography Open Database"}, "notes_on_the_results": {"notes": ["Band gap in TASK, by VASP, on the structure that r²SCAN gave: 2.15 eV, indirect, from Γ to X. The least direct gap is 3.01 eV, at Γ.", "Band gap in r²SCAN itself, by our DFT code in the ground state: 1.58 eV, indirect, from Γ to X."]}, "run_times": {"this_calculation": ["VASP, TASK ground state and band-edge search (3 atoms, 6×6×6 k-mesh): 33 s on 16 vCPUs (Intel Xeon)."]}}